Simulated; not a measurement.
{"formula": "CuAgGa", "space_group": "C2/m", "property": "electric field gradients and quadrupole couplings", "method": {"name": "r²SCAN", "program": "dft", "known_error": "In our tests on 74 crystals, 83 quadrupole couplings of various elements lay typically 10% from the measured ones, and within 25% four times in five, though small ones can be far off."}, "notes": ["The gradients are for atoms at rest. Vzz is the tensor's principal value of largest size. A coupling is the size of eQVzz/h, for the isotope's tabulated quadrupole moment Q (Stone, IAEA, INDC(NDS)-0833, 2021)."], "caution": "Some of these results are doubtful; see the notes after them.", "structure": {"cell": {"a": 8.681, "b": 2.963, "c": 7.086, "beta": 98.43}, "sites": [["Cu", "4i", 0.1359, 0, 0.4267], ["Ag", "4i", 0.3479, 0, 0.8928], ["Ga", "4i", 0.402, 0, 0.2917]], "relaxed_in": "r²SCAN", "starting_structure": "a calculated one from the Alexandria database"}, "values": {"sites": {"Cu": {"Vzz_1e21_V_per_m2": -0.99, "asymmetry": 0.41, "Vzz_axis": "along a", "isotope": "63Cu", "quadrupole_coupling_size_MHz": 5.26, "highest_NQR_line_MHz": 2.7}, "Ag": {"Vzz_1e21_V_per_m2": -3.87, "asymmetry": 0.54}, "Ga": {"Vzz_1e21_V_per_m2": -4.23, "asymmetry": 0.98, "isotope": "69Ga", "quadrupole_coupling_size_MHz": 17.5, "highest_NQR_line_MHz": 10.0}}}, "ground_state": {"method": "r²SCAN", "program": "dft", "energy_above_hull_meV_per_atom": 56, "magnetic_order": "none"}, "notes_on_the_results": {"notes": ["By Löwdin's projections, Cu's d orbitals hold 9.73 electrons, and dxy + dx²−y² − (dxz + dyz)/2 − dz² is +0.01, with z along the axis of Vzz. These counts move charge from anions to cations, so they compare only between sites with like neighbours, and to about 0.03 electron. A positive imbalance makes Vzz more positive, but uneven p orbitals, which aren't counted, often outweigh it.", "At Ag and Ga, a coarser mesh of k-points may change the gradient by up to a quarter, or by 0.04 × 10²¹ V/m² where it is small.", "Where the asymmetry is near 1, Vzz's sign and axis say little."]}, "run_times": {"this_property": ["r²SCAN single point with electric field gradients, 2 runs (6 atoms): 20 s (2,160 k-points) and 36 s (4,704 k-points) on 16 vCPUs (AMD EPYC).", "r²SCAN single point (6 atoms, 1,080 k-points): 47 s on 4 vCPUs (Intel Xeon).", "Together these used 18 vCPU-minutes."]}}